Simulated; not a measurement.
{"fragment": "Al(CH3)F2", "formula": "AlCH3F2", "face": "NiAl(110)", "about": "Part of a network of reactions for the thermal atomic layer deposition of NiAl on itself. The slab was cut from the crystal at rev-vdW-DF2's lattice (a = 2.881 Å), and is 6.2 Å thick, with its lowest 50% of atoms held and Al and Ni outermost. In rev-vdW-DF2 it had the lowest surface energy of 8 endings of 5 low-index faces that aren't polar, each in its smallest cell, at chemical potentials midway between those of the film's equilibria with its two neighbouring solids. In rev-vdW-DF2's tests of this slab with Cl, CO and an adatom, a finer k-mesh than the energies' moved an energy of adsorption by up to 0.02 eV (1.2%), a wider cell (where the site was the same) by 0.01 eV (1.1%), and more held layers by 0.04 eV (2.9%), where the percentages are of those energies' mean size.", "method": "Plane-wave PAW DFT. rev-vdW-DF2 made the structures and vibrations, from starts that learned potentials proposed, and r²SCAN+rVV10, optB88-vdW and RPBE are single points on those structures. optB88-vdW is close kin to rev-vdW-DF2, so their agreement shows little, and RPBE has no dispersion, so it binds large fragments too weakly. A star marks what is adsorbed. Each fragment is alone in its cell on a clean face, where a film that grows is crowded and rough. Energies are electronic, with no zero-point energy unless they say so. The slab is Al32Ni32, with its lowest 32 atoms held, in a cell of 0.94 nm² by 25 Å, with a dipole correction. Its k-mesh is 2×2 shifted for structures and 3×3 for energies, which are extrapolated from a Gaussian smearing of 0.2 eV. Each energy had a search for lower electronic states. rev-vdW-DF2's also tested for a magnet, and the other methods have spin only where it found one. Free molecules and solids were relaxed in rev-vdW-DF2 too, in cells and meshes of their own, and each method has one cutoff for them and the slab. Atoms count as bonded within 1.22 times the sum of their covalent radii plus 0.1 Å, and hollows of different stacking aren't told apart. Wavenumbers are with the slab held still, so by the reduced mass the stretch of a bond to one of its atoms is too low, by up to about half where that atom is much the lighter.", "search": "The learned potential PET-MAD relaxed 112 starts, which were made by docking it at random sites. It then tried 64 changes to the lowest. Another learned potential relaxed 144 more starts. DFT relaxed 2 of the proposed structures.", "known_errors": ["Against 9 binding energies of H, O and small molecules on Ru, Rh and Ir, derived from measurements, the mean absolute error was 0.33 eV (29% of the mean size) in rev-vdW-DF2, 0.49 (43%) in r²SCAN+rVV10, 0.33 (29%) in optB88-vdW and 0.29 (25%) in RPBE. In rev-vdW-DF2, all of them were too strong. RPBE's error is mostly that of NH₃ and two alkanes, which it binds too weakly or not at all. In rev-vdW-DF2, 7 differences between them of over 0.2 eV (0.61 on average) were 25% off, and 100% had the right sign. So rev-vdW-DF2 missed our pass mark (0.2 eV and 25%, with differences under 50% off and 85% right in sign). Trends between faces are barely tested. No measured case had a halogen, a precursor or a large ligand, or was on Mo or a compound.", "In all 26 whole reactions that were checked against tabulated enthalpies (of metal halides, carbonyls and RuO₄), all four methods put the way from the gaseous precursor to the film too far uphill, by a mean 1.6 to 1.9 eV a molecule (47% to 57% of the mean size). Their spread doesn't show this error, and how it's shared among the steps is unknown.", "A random 75 early fragments were searched again, about three times as hard and from another seed. In rev-vdW-DF2 that found a state over 0.1 eV lower (3% of a mean formation energy) in 6 of them, by at most 0.8 eV. The larger ones among them had had about 50 to 65 starts on PET-MAD, where later ones have 112."], "first_starts_that_became_something_else_on_PET-MAD": {"Al(CH3)F* + F*": 1, "AlF2* + CH3*": 1}, "adsorption_energy_eV": {"reaction": "Al(CH3)F2(g) → Al(CH3)F2*", "rev-vdW-DF2": -1.74, "r²SCAN+rVV10": -2.04, "optB88-vdW": -1.8, "RPBE": -0.99, "range": "1.05 eV, 64% of their mean size (0.30 eV without RPBE)", "signs": "agree"}, "formation_energy_eV": {"reaction": "Al(solid) + CH4(g) + 2 HF(g) → Al(CH3)F2* + 1.5 H2(g)", "rev-vdW-DF2": -3.79, "r²SCAN+rVV10": -4.07, "optB88-vdW": -4.15, "RPBE": -2.87, "range": "1.28 eV, 34% of their mean size (0.36 eV without RPBE)", "signs": "agree"}, "desorption": {"about": "Whole, by detailed balance with an ideal gas, assuming that every collision sticks with no barrier, on 15 sites a nm². It may react sooner. The adsorbate's atoms vibrate harmonically on a rigid slab, with imaginary modes and those under 50 cm⁻¹ raised to that, which understates the entropy of what is loosely bound.", "°C": [200, 300, 400], "rev-vdW-DF2_zero_point_change_on_adsorbing_eV": 0.02, "free_energy_of_adsorption_at_10_Pa_eV": {"rev-vdW-DF2": [-0.4, -0.13, 0.14], "r²SCAN+rVV10": [-0.71, -0.44, -0.17], "optB88-vdW": [-0.46, -0.2, 0.07], "RPBE": [0.35, 0.62, 0.88]}, "log10_rate_constant_per_s": {"rev-vdW-DF2": [-0.3, 2.8, 4.9], "r²SCAN+rVV10": [-3.6, 0.1, 2.6], "optB88-vdW": [-1.0, 2.2, 4.4], "RPBE": [7.7, 9.3, 10.5], "range": [11.3, 9.2, 7.9], "range_without_RPBE": [3.3, 2.7, 2.3]}}, "in_rev-vdW-DF2": {"bonded": "Al to 2 Al and 1 Ni; F to 1 Al (×2)", "bonds_to_the_slab_Å": {"Al1–Ni(s)": [2.37], "Al1–Al(s)": [2.89, 2.89], "F6–Al(s)": [1.9], "F7–Al(s)": [1.9]}, "own_bonds_Å": {"Al1–C2": 1.94, "C2–H3": 1.1, "C2–H4": 1.1, "C2–H5": 1.1, "Al1–F6": 1.83, "Al1–F7": 1.83}, "bader_charge_e": -0.35, "bader_charges_e": {"Al1": 2.25, "C2": -0.73, "H3": 0.01, "H4": 0.01, "H5": 0.01, "F6": -0.95, "F7": -0.95}, "work_function_eV": {"clean": 4.89, "with_it": 4.83}, "d_band_centre_of_the_bonded_atoms_when_clean_eV": -1.53, "largest_move_of_a_slab_atom_Å": 0.15, "wavenumbers_cm-1": "67 79 89 116 128 163 218 235 297 357 462 475 653 663 669 1182 1397 1401 2937 3012 3015", "poses_and_their_eV_above_it_on_the_structures_mesh": [["Al to 2 Al and 1 Ni; F to 1 Al (×2)", 0.0], ["Al to 2 Al and 1 Ni; F to 1 Al (×2)", 0.11]], "structure_Å": "Al1 0.00 0.00 2.09; C2 -0.82 0.58 3.76; H3 -0.87 1.68 3.81; H4 -1.85 0.20 3.85; H5 -0.25 0.22 4.63; F6 0.27 -1.81 2.02; F7 1.80 0.35 2.02; Al(s) 2.11 0.33 0.14; Al(s) 0.40 -2.10 0.14; Ni(s) -0.47 0.33 -0.21"}, "run_times": ["a search for a fragment's poses with the learned potential PET-MAD (71 atoms): 353 s on 16 vCPUs (AMD EPYC).", "relaxations with a learned potential, and not DFT (71 atoms): 24 s on one shared H100.", "rev-vdW-DF2 relaxation of a slab, 3 runs (64 to 71 atoms): 23 to 81 s each on 16 vCPUs (AMD EPYC).", "rev-vdW-DF2 single point on a slab, with a search for lower electronic states, 3 runs (64 to 71 atoms): 12 to 167 s each on 16 vCPUs (AMD EPYC).", "r²SCAN+rVV10 single point on a slab, with a search for lower electronic states, 2 runs (64 to 71 atoms): 68 to 93 s each on 16 vCPUs (AMD EPYC).", "optB88-vdW single point on a slab, with a search for lower electronic states, 2 runs (64 to 71 atoms): 25 to 46 s each on 16 vCPUs (AMD EPYC).", "RPBE single point on a slab, with a search for lower electronic states, 2 runs (64 to 71 atoms): 17 to 41 s each on 16 vCPUs (AMD EPYC).", "rev-vdW-DF2 force constants of an adsorbate by finite differences in the DFT code, 2 runs (71 atoms): 207 to 273 s each on 16 vCPUs (AMD EPYC)."]}